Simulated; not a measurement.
{"series": "Reduction of M(IV) with 3 × chloride, at a net charge of 0, to M(III), with a proton for each electron", "what_changes": "the element M", "about": "These values are gathered from the members' own records, and the series may have further members that aren't given here. A pair of members is compared in the methods that have both. The methods disagree on it if two put it in opposite orders, each by more than any stated margin, and it's otherwise too close to tell if one is within that margin. Signs are counted likewise. A percentage is null where the mean size is within the margin. Agreement between methods doesn't show that they're right.", "quantities": [{"quantity": "standard potential against the hydrogen electrode, in V, with 12 outer waters", "methods_and_checks": ["Single points in def2-TZVPD and SMD water, with any CCSD(T) in a local approximation (DLPNO) and near its basis limit, on B3LYP-D4's structures and vibrations of the lowest forms that a learned potential proposed, at 25 °C. Any CCSD(T) has ωB97M-V's outer waters. All methods share their arrangements, which scatter by about 6 kJ/mol a solute, so small differences between members may be chance. Against 76 potentials that were measured, or follow from measured constants, ωB97M-V's values with 12 outer waters were 0.20 V off on average (34% of their mean size), with a mean error of +0.12. The other methods' average misses were: PBE0-D3(BJ) 0.19, r²SCAN-D4 0.31, CCSD(T) 0.08 (on 12). Between like-charged cases that differ only in the ion or the ligand, the 104 changes were off by 35% of their measured mean size, and 96% of the 83 of 0.2 V or more had the right sign. Within one oxidation state, the 46 changes were off by 14% of their measured mean size, and 100% of the 35 of 0.2 V or more had the right sign. The check of ωB97M-V, whose marks were 0.3 V, 50% and 85%, was passed."], "members": [{"member": "Ti", "note": "[TiCl₃(OH)(H₂O)₂] + H⁺ + e⁻ ⇌ [TiCl₃(H₂O)₃].", "ωB97M-V": 0.33, "PBE0-D3(BJ)": 0.2, "r²SCAN-D4": -0.37}, {"member": "Mo", "note": "[MoCl₃(OH)(H₂O)₂] + H⁺ + e⁻ ⇌ [MoCl₃(H₂O)₃].", "ωB97M-V": 0.53, "PBE0-D3(BJ)": 0.38, "r²SCAN-D4": 0.08}], "agreement": {"margin": 0.05, "all methods": {"on_each_member's_sign": {"agree": 1, "disagree": 1}, "on_each_pair's_order": {"agree": 1, "disagree": 0}}, "PBE0-D3(BJ) against ωB97M-V": {"on_each_member's_sign": {"agree": 2, "disagree": 0}, "on_each_pair's_order": {"agree": 1, "disagree": 0}, "mean_difference": -0.14, "mean_absolute_difference_as_percent_of_the_mean_size": 32.6, "mean_absolute_difference_in_changes_between_members_as_percent_of_their_mean_size": 10.0}, "r²SCAN-D4 against ωB97M-V": {"on_each_member's_sign": {"agree": 1, "disagree": 1}, "on_each_pair's_order": {"agree": 1, "disagree": 0}, "mean_difference": -0.575, "mean_absolute_difference_as_percent_of_the_mean_size": 133.7, "mean_absolute_difference_in_changes_between_members_as_percent_of_their_mean_size": 125.0}}}, {"quantity": "standard potential against the hydrogen electrode, in V, with no outer waters", "methods_and_checks": ["Single points in def2-TZVPD and SMD water, with any CCSD(T) in a local approximation (DLPNO) and near its basis limit, on B3LYP-D4's structures and vibrations of the lowest forms that a learned potential proposed, at 25 °C. Each species' form was chosen by ωB97M-V, allowing for outer waters, and so needn't be its lowest without them, or in another method. Against 76 potentials that were measured, or follow from measured constants, ωB97M-V's values with no outer waters were 0.47 V off on average (83% of their mean size), with a mean error of +0.43. The other methods' average misses were: PBE0-D3(BJ) 0.36, r²SCAN-D4 0.27, LC-ωPBE-D3(BJ) 0.44, CCSD(T) 0.29 (on 12). Between like-charged cases that differ only in the ion or the ligand, the 104 changes were off by 29% of their measured mean size, and 99% of the 83 of 0.2 V or more had the right sign. Within one oxidation state, the 46 changes were off by 18% of their measured mean size, and 100% of the 35 of 0.2 V or more had the right sign. The check of ωB97M-V, whose marks were 0.3 V, 50% and 85%, was missed."], "members": [{"member": "Ti", "note": "[TiCl₃(OH)(H₂O)₂] + H⁺ + e⁻ ⇌ [TiCl₃(H₂O)₃].", "ωB97M-V": 0.48, "PBE0-D3(BJ)": 0.26, "r²SCAN-D4": -0.28, "LC-ωPBE-D3(BJ)": 0.59}, {"member": "Mo", "note": "[MoCl₃(OH)(H₂O)₂] + H⁺ + e⁻ ⇌ [MoCl₃(H₂O)₃].", "ωB97M-V": 0.56, "PBE0-D3(BJ)": 0.41, "r²SCAN-D4": 0.13, "LC-ωPBE-D3(BJ)": 0.63}], "agreement": {"margin": 0.05, "all methods": {"on_each_member's_sign": {"agree": 1, "disagree": 1}, "on_each_pair's_order": {"agree": 0, "disagree": 0, "too_close_to_tell": 1}}, "PBE0-D3(BJ) against ωB97M-V": {"on_each_member's_sign": {"agree": 2, "disagree": 0}, "on_each_pair's_order": {"agree": 1, "disagree": 0}, "mean_difference": -0.185, "mean_absolute_difference_as_percent_of_the_mean_size": 35.6, "mean_absolute_difference_in_changes_between_members_as_percent_of_their_mean_size": 87.5}, "r²SCAN-D4 against ωB97M-V": {"on_each_member's_sign": {"agree": 1, "disagree": 1}, "on_each_pair's_order": {"agree": 1, "disagree": 0}, "mean_difference": -0.595, "mean_absolute_difference_as_percent_of_the_mean_size": 114.4, "mean_absolute_difference_in_changes_between_members_as_percent_of_their_mean_size": 412.5}, "LC-ωPBE-D3(BJ) against ωB97M-V": {"on_each_member's_sign": {"agree": 2, "disagree": 0}, "on_each_pair's_order": {"agree": 0, "disagree": 0, "too_close_to_tell": 1}, "mean_difference": 0.09, "mean_absolute_difference_as_percent_of_the_mean_size": 17.3, "mean_absolute_difference_in_changes_between_members_as_percent_of_their_mean_size": 50.0}}}]}